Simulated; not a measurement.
{"formula": "CuSbS3", "space_group": "R-3", "property": "point defect", "of": {"defect": "Tb on Cu's site"}, "method": {"name": "HSE06 supercell at one k-point, with the atoms held where r²SCAN+rVV10 left them after a search in PBEsol, and corrected for its size, with the 4f electrons of Tb held in the core, as many as Tb³⁺ has", "program": "VASP 6.6.1, with our DFT code for the band gap and the permittivities, and pydefect 0.10.1 for the correction", "known_error": "This sort of defect wasn't checked systematically, but donors' levels deeper than 0.1 eV were 0.3 eV from measured ones on average, and anion vacancies' 0.5 eV; any level at which the 4f shell of Tb gains or loses an electron is missing, and so is any charge that needs one."}, "notes": ["Charges from +2 to 0 were calculated, in a supercell of 60 atoms whose images lie 11.3 Å apart. There, at one mean-value k-point, away from Γ, VASP relaxed eleven defect structures with PBEsol, and then, with r²SCAN+rVV10, the best at each charge that the defect held. A relaxation stops, often at its first step in the second functional, once it is predicted to gain under 4 meV more in the first or 8 meV in the second, and that gain is counted. One that runs out of steps may have up to 50 meV left. The size correction (after Kumagai and Oba) uses a static permittivity of 7.3 to 18.4 by axis, from our DFT code's perturbation theory with r²SCAN. That functional gives this crystal a direct gap of only 0.34 eV, so the permittivity is a rough one, from a coarse k-mesh that avoids the points of high symmetry.", "Only the nearest neighbours are listed, so longer bonds may be left out.", "A shallow level's depth isn't the hybrid's own, since the model takes its mass and permittivity from the study in r²SCAN.", "The remaining notes are on the crystal's structure and ground state.", "r²SCAN+rVV10 puts Cu's and Ag's filled d levels too high, so such a compound's gap is typically 0.6 to 1.1 eV too narrow, and can close."], "caution": "Some of these results are doubtful; see the notes after them.", "structure": {"cell": {"a": 6.282, "c": 18.16}, "sites": [["Cu", "6c", 0, 0, 0.0752], ["Sb", "6c", 0, 0, 0.3345], ["S", "18f", 0.0033, 0.3522, 0.9168]], "relaxed_in": "r²SCAN+rVV10", "starting_structure": "a calculated one from the Alexandria database"}, "values": {"host_band_gap_eV": 0.87, "stable_charges": [2, 1, 0], "further_charges_may_be_stable": true, "transition_levels": [{"charges": "+2/+1", "above_valence_band_eV": 0.83, "below_conduction_band_eV": 0.04, "kind": "shallow donor"}, {"charges": "+1/0", "above_valence_band_eV": 0.87, "below_conduction_band_eV": 0.0, "kind": "shallow donor"}]}, "ground_state": {"method": "r²SCAN+rVV10", "program": "our DFT code", "energy_above_hull_meV_per_atom": 38, "magnetic_order": "none"}, "notes_on_the_results": {"notes": ["VASP then ran HSE06 on two of the defect's structures and on the perfect cell, with the atoms held. Those are the states that were stable in r²SCAN or might become so, and the hybrid hasn't tested any other charge. The valence-band top is the perfect cell's highest level, moved by r²SCAN's step from its k-point to the true top, and the gap of 0.9 eV is HSE06's by our DFT code. These values leave out spin–orbit coupling, which narrows the ground state's gap by 0.02 eV.", "As the Fermi level rises through the gap, the defect's charge goes from +2 to +1, then 0. (+2/+1) is shallow: no deeper state of its electron was found, and a hydrogen-like model with a calculated band mass of 0.13 free-electron masses binds it by roughly 0.039 eV. (+1/0) is shallow: no deeper state of its electron was found, and a hydrogen-like model with a calculated band mass of 0.13 free-electron masses binds it by under 0.01 eV. No negative state was found to be stable in the gap.", "Counting from the valence-band top, the study from r²SCAN+rVV10's energies, in the same gap, has (+2/+1) shallow, about 0.039 eV from the conduction-band bottom by a hydrogen-like model; (+1/0) shallow, under 0.01 eV from the conduction-band bottom by a hydrogen-like model.", "At a charge of +2, it has 6 S at 2.65 to 2.83 Å, where Cu had 3 S at 2.21 Å, and lies 1.3 Å off the site.", "In HSE06 some of the charge is in a band at a charge of +1, so that state is left out.", "The 4f electrons of Tb are held in the core, so any band edge, level or trapping that they would bring is left out. No run was made at a negative charge, since the search stops where PBEsol shows no level of the defect's own for more electrons, so such a state isn't ruled out.", "These further numbers aren't settled. A state at a charge of +1 isn't counted, since some of the charge is in a band. If it is counted, then by HSE06's own states, at +2 and +1, (+2/+1) lies 0.01 eV inside the conduction band. The energy of so spread an electron depends on the cell. At its one k-point, the perfect crystal's lowest empty level lies 0.27 eV above the conduction-band bottom, and the electron gains up to 0.11 eV by exchange with itself."]}, "run_times": {"this_property": ["Our DFT code, r²SCAN single point, 2 runs (10 atoms): 8 s (4×4×4 k-mesh) and 12 s (200 k-points) on 4 vCPUs (AMD EPYC).", "Our DFT code, r²SCAN single point with band energies (10 atoms, 100 k-points, bands at 112 k-points): 9 s on 16 vCPUs (AMD EPYC).", "Our DFT code, r²SCAN single point with band energies (10 atoms, 100 k-points, bands at 13 k-points): 15 s on 4 vCPUs (AMD EPYC).", "Our DFT code, HSE06 single point with band energies (10 atoms, 81 k-points, bands at 2 k-points): 77 s on 16 vCPUs (AMD EPYC).", "Our DFT code, HSE06 single point (10 atoms, 81 k-points): 57 s on 16 vCPUs (AMD EPYC).", "Our DFT code, r²SCAN single point with band energies (10 atoms, 98 k-points, bands at 4 k-points): 6 s on 4 vCPUs (AMD EPYC).", "Our DFT code, r²SCAN DFPT permittivity and Born charges with their ground state (10 atoms, 50 k-points): 2.4 min on 16 vCPUs (AMD EPYC).", "Our DFT code, r²SCAN DFPT Γ-point phonons with their ground state (10 atoms, 50 k-points): 8.3 min on 16 vCPUs (AMD EPYC).", "pydefect, finite-size charge corrections, 9 runs: 2 to 3 s each on 4 vCPUs (AMD EPYC), summing to 21 s.", "Its runs, timed or not, include those on the perfect crystal, and the semilocal search for the defect's structures."]}}